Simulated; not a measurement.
{"formula": "Sr3Ca3TiS8", "space_group": "R-3m", "property": "effective masses", "method": {"name": "r²SCAN+rVV10 without spin–orbit coupling or phonons, as the bare bands' conductivity masses, averaged over each edge's carriers at 300 K", "program": "The DFT code and BoltzTraP2 26.3.1"}, "notes": ["A carrier's mass is the harmonic mean over directions.", "The distance to the next band is the least at one k-point, among the states within 0.1 eV of the edge.", "Spin–orbit coupling splits a degenerate valence top, and can make the holes' density-of-states mass lighter.", "The remaining notes are on the crystal's structure and ground state.", "The gap in r²SCAN+rVV10 is typically 20 to 30% too narrow, by our tests."], "caution": "Some of these results are doubtful; see the notes after them.", "values": {"electron_mass_mₑ": 3.2, "electron_masses_by_direction_mₑ": {"in the ab plane": 3.4, "along c": 2.9}, "electron_density_of_states_mass_mₑ": 5.8, "effective_density_of_conduction_states_at_300_K_per_cm3": 3.5e+20, "conduction_bottom_at": "Γ", "distance_to_the_next_conduction_band_eV": 0.01, "hole_mass_mₑ": 1.4, "hole_masses_by_direction_mₑ": {"in the ab plane": 1.4, "along c": 1.4}, "hole_density_of_states_mass_mₑ": 2.3, "effective_density_of_valence_states_at_300_K_per_cm3": 8.6e+19, "valence_top_at": "Γ", "distance_to_the_next_valence_band_eV": 0.0}, "structure": {"cell": {"a": 8.058, "c": 20.272}, "sites": [["Sr", "9d", 0.5, 0, 0.5], ["Ca", "9e", 0.5, 0, 0], ["Ti", "3a", 0, 0, 0], ["S", "6c", 0, 0, 0.2549], ["S", "18h", 0.1481, 0.8519, 0.0699]], "relaxed_in": "r²SCAN+rVV10", "starting_structure": "a calculated one from the Alexandria database"}, "ground_state": {"method": "r²SCAN+rVV10", "program": "dft", "energy_above_hull_meV_per_atom": 55, "magnetic_order": "none"}, "notes_on_the_results": {"notes": ["Two bands meet at the valence top."], "on_the_method": {"known_error": "We have no test on bands as narrow as its electrons', whose masses depend strongly on the functional, and whose real carriers often hop as small polarons, while in our tests the holes' masses of nine semiconductors were 13% off HSE06's."}}, "run_times": {"this_property": ["r²SCAN+rVV10 single point with band energies (15 atoms, 3×3×3 k-mesh, bands at 19 k-points): 19 s on 4 vCPUs (AMD EPYC).", "r²SCAN+rVV10 single point with band energies, 5 runs (15 atoms, 3×3×3 k-mesh): from 12 s (bands at 50 k-points) to 24 s (bands at 320 k-points) on 16 vCPUs (AMD EPYC), summing to 91 s.", "BoltzTraP2, band interpolation and Boltzmann transport (15 atoms, 7 bands, 367 irreducible k-points): 9 s on 4 vCPUs (AMD EPYC).", "Together these used 26 vCPU-minutes."]}}